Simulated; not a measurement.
{"formula": "Hf3V4P4", "space_group": "Immm", "property": "orbital make-up of the electronic states", "method": {"name": "r²SCAN, with Löwdin's projections of the states", "program": "our DFT code", "known_error": "In our tests on 61 crystals, our DFT code and VASP agreed within 0.05 eV on a centre and 1 point on a share nine times in ten, but another choice of orbitals often changes a share by 10 to 60% of itself, and typically moves a centre by 0.1 eV, or by 0.3 for an early metal's d and 0.7 for a metal's p."}, "notes": ["Our DFT code projects the states on free atoms' orbitals, made orthogonal by Löwdin's method, and our own script averages over energy, so counts and shares are approximate.", "A shell's centre is the mean energy of the middle 80% of its filled states, over all its element's atoms, and its marks are the means around their 10% and 90% points. Its count includes its share of the bonds, so a formally empty shell has one too.", "Energies are from the Fermi level, and states are counted down to −17 eV. A shell may have gaps between its marks, so its centre is a mean and needn't be a level. Weight in a distant band can pull a mark far out, and the centre too.", "Densities of states are of both spins, and are converged to about 5%, except beside narrow peaks and in dips. Those at the Fermi level are averaged over about 0.1 eV, so beside a steep edge they take in its tail.", "The rest of the states lies in shells that aren't named, such as most elements' outer s, or in no orbital, as between the atoms. Most metals' empty p shells aren't projected on, so their neighbours' counts and shares take in part of that weight.", "These states are calculated without spin–orbit coupling, which would split Hf 5d."], "structure": {"cell": {"a": 3.445, "b": 7.281, "c": 12.925}, "sites": [["Hf", "2a", 0, 0, 0], ["Hf", "4j", 0.5, 0, 0.3849], ["V", "8l", 0, 0.3024, 0.3231], ["P", "4h", 0, 0.2071, 0.5], ["P", "4i", 0, 0, 0.231]], "relaxed_in": "r²SCAN", "starting_structure": "a calculated one from the Alexandria database"}, "values": {"filled_shells": {"Hf 5d": {"electrons_per_atom": 3.2, "centre_eV": -3.16, "lower_mark_eV": null, "upper_mark_eV": -0.8}, "V 3d": {"electrons_per_atom": 4.1, "centre_eV": -2.08, "lower_mark_eV": -5.3, "upper_mark_eV": -0.5}, "P 3p": {"electrons_per_atom": 3.7, "centre_eV": -4.87, "lower_mark_eV": -6.6, "upper_mark_eV": -2.9}}, "states_at_the_fermi_level_per_eV_per_atom": 0.59, "mean_states_per_eV_per_atom_in_ranges_from_the_fermi_level": {"−1.5 to 0 eV": 0.62, "−0.3 to 0 eV": 0.46, "0 to 0.3 eV": 0.53, "0 to 1.5 eV": 0.84}, "shares_at_the_fermi_level_percent": {"V 3d": 70, "Hf 5d": 19, "P 3p": 5, "the rest": 6}, "states_at_the_fermi_level_per_eV_per_atom_of_its_element": {"Hf 5d": 0.42, "V 3d": 1.13, "P 3p": 0.078}}, "ground_state": {"method": "r²SCAN", "program": "our DFT code", "energy_above_hull_meV_per_atom": 90, "magnetic_order": "none"}, "notes_on_the_results": {"notes": ["Part of Hf 5d lies far down, among the s bands, which pull its lower mark down to −8.7 eV, so that isn't given as a value.", "Within 1.5 eV of the Fermi level the density of states, per eV and atom and averaged over about 0.1 eV, is highest (1.18) at +1.15 eV. Within 1.5 eV of the Fermi level it is lowest (0.35) at −0.30 eV."]}, "run_times": {"this_property": ["Our DFT code, r²SCAN single point with density of states (11 atoms, 11×11×11 k-mesh, 20×20×20 k-mesh for the density of states): 76 s on 16 vCPUs (AMD EPYC)."]}}